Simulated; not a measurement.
{"formula": "SrPtAuSn2", "space_group": "P4/nmm", "property": "surface energy and work function", "of": {"face": "(0 0 1)", "terminations": ["Pt, with 2 Sn at 1.28 Å beneath it as cut", "Sr, with Sn at 1.18 Å beneath it as cut"]}, "method": {"name": "r²SCAN on a slab", "program": "dft", "known_error": "In our r²SCAN tests, work functions were 0.2 eV too low on average and up to 0.7 (37 faces of 16 crystals), and five elements' mean surface energies within 21% of measurement; compounds' are untested."}, "notes": ["The surface stress is rough: in our test on one face of a metal, it went from 0.8 to 1.9 N/m with the mesh and the thickness.", "The cut breaks 17.9 Sr–Pt (3.64 Å), 17.9 Sr–Sn (3.61 Å) and 4.5 Pt–Sn (2.63 Å) bonds per nm², for the two new faces together.", "The slab's two sides differ, so its energy and stress are their means, and any pair of numbers is in the order of the terminations.", "The slab is bare and stoichiometric. A learned potential (PET-OMat) chose its cut and starting positions, from which r²SCAN relaxed it, with its middle held. A reconstruction may have been missed, and no other thickness was tried.", "The values leave out spin–orbit coupling."], "structure": {"origin_choice": 2, "cell": {"a": 4.723, "c": 10.766}, "sites": [["Sr", "2c", 0.25, 0.25, 0.2459], ["Pt", "2c", 0.25, 0.25, 0.6194], ["Au", "2a", 0.75, 0.25, 0], ["Sn", "2b", 0.75, 0.25, 0.5], ["Sn", "2c", 0.25, 0.25, 0.8633]], "relaxed_in": "r²SCAN", "starting_structure": "a guess, made by putting other elements into another crystal's structure, and relaxing or resizing it with learned potentials", "slab": {"atoms": 10, "thickness_A": 10.8, "surface_cell": {"a": 4.72, "b": 4.72, "gamma": 90.0}}}, "values": {"mean_surface_energy_J_per_m2": 1.06, "work_function_eV": [4.83, 2.23], "mean_tensile_surface_stress_averaged_over_directions_N_per_m": -0.5, "outer_atoms_move_out_from_slab_middle_A": [{"Pt": -0.15}, {"Sr": -0.36}]}, "ground_state": {"method": "r²SCAN", "program": "dft", "energy_above_hull_meV_per_atom": 0, "magnetic_order": "none"}, "notes_on_the_results": {"notes": ["Another cut of this face gives 0.86 J/m²."]}, "run_times": {"this_property": ["The learned potential PET-OMat, first guess at the structure, which DFT may not use (10 atoms): 10 s on 4 vCPUs (AMD EPYC).", "The learned potential PET-OMat, screening and relaxations of candidate slabs, 4 runs (at most 112 atoms): from 28 s (1 face) to 4.9 min (13 faces) on 16 vCPUs, summing to 7.5 min.", "r²SCAN relaxation in a fixed cell, 6 runs (cell with vacuum): from 14 s (10 atoms, 64 k-points, 5 steps) to 2.5 min (30 atoms, 32 k-points, 9 steps) on 16 vCPUs, summing to 8.4 min.", "r²SCAN single point, 10 runs: from 23 s (10 atoms, 1,008 k-points) to 4.0 min (60 atoms, 30 k-points, cell with vacuum) on 16 vCPUs, summing to 11 min.", "r²SCAN single point (10 atoms, 144 k-points, cell with vacuum): 82 s on 4 vCPUs (Intel Xeon).", "Together these used 7.3 vCPU-hours.", "These runs were for 6 cuts of its faces together."]}}